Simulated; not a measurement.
{"property": "adsorption energy", "adsorbate": "HI", "adsorbate_name": "hydrogen iodide", "adsorbate_formula": "HI", "surface": "bare monoclinic ZrO₂(-111)", "series": ["Adsorption of the hydrogen halides on bare monoclinic ZrO₂(-111), changing the halogen", "Adsorption of HI on bare oxides, changing the oxide"], "definition": "The energy of the slab with one adsorbate, less those of the relaxed clean slab and the free adsorbate, so that a negative one means binding. It has no zero-point, thermal or spin–orbit term.", "method": "Plane-wave PAW DFT, with a dipole correction and Gaussian smearing of 0.01 eV, extrapolated to none. r²SCAN+rVV10 relaxed the slabs at a cutoff of 570 eV with the Γ point. rev-vdW-DF2, RPBE-D3, HSE06-D3 and ωB97M-V are self-consistent single points on those structures, at 510 eV (570 for ωB97M-V). D3 is the dftd3 library's, with zero damping for RPBE and Becke–Johnson damping for HSE06. The free adsorbate is in a box, at Γ. The DFT code's cutoffs are the middle of a smooth edge, and its single points have its search for lower electronic states. The slab's runs have no spin, and that with the adsorbate was tested for a magnetic state.", "slab": "The slab was cut from the bulk crystal, with 3 trilayers, of which the lowest is held. Its back is bare and relaxed. Its cell has 72 O and 36 Zr, and one adsorbate on one side, which is 0.75 per nm².", "search": "The learned potential PET-MAD with D3 proposed poses from 80 starts and 24 further moves, and a second search proposed other sites for a product. DFT took a few steps in 12 trials, and went on to relax 6. The search was for the whole molecule, and didn't look for its reactions, whose products may lie much lower. Starts were put in contact, so a barrier may lie between the gas and a structure here.", "known_errors": "Against 25 measured energies of small molecules on bare MgO, TiO₂ and ZnO, r²SCAN+rVV10 passed our check. It missed them by 0.12 eV on average (20% of their mean), always binding too strongly, and changes between like cases by 0.08 eV (23%). The other methods' errors in the energies were 9% in rev-vdW-DF2, 17% in RPBE-D3, 24% in HSE06-D3 and 19% in ωB97M-V. None of those adsorbates had I, so this case counts as unchecked. In 76 adsorptions of molecules on silicon and, less often, its oxide and nitride, mostly weak ones, the mean differences from our values corrected to CCSD(T) were 8% (0.05 eV) for r²SCAN+rVV10, 10% for rev-vdW-DF2, 12% for ωB97M-V, 15% for RPBE-D3 and 17% for HSE06-D3. In 70 random cases, two searches that were at least as thorough as this one differed by over 0.05 eV in five (by up to 1.2 eV, or about 50%), and in a sixth only one of them found a minimum with the molecule whole. So a lower structure is missed in a few per cent or more. In 25 cases, 1.3 to 2 times the area moved the energy by 0.02 eV on average (1%), and 0.19 at most. In 27 cases on nine crystalline faces, a slab half as thick again moved it by 0.01 eV on average (1%) and 0.08 at most, but on rutile TiO₂(110) the thickness moved it by up to 0.3 eV (12%).", "adsorption_energy_eV": {"r²SCAN+rVV10": -0.53, "rev-vdW-DF2": -0.45, "RPBE-D3": -0.4, "HSE06-D3": -0.63, "ωB97M-V": -0.56}, "agreement": "The 5 functionals agree on the sign. They span 0.23 eV, or 43% of r²SCAN+rVV10's value.", "lower_product_from_another_start": {"about": "So in r²SCAN+rVV10 the whole adsorbate is at best metastable. The barrier to this wasn't calculated and may be high, and other products may lie lower.", "binding": "It is split into I (bonded to the surface's Zr) and H (bonded to the surface's O). Within the adsorbate 1 I–H bond opened.", "energy_from_the_same_zero_eV": {"r²SCAN+rVV10": -2.22, "rev-vdW-DF2": -1.9, "RPBE-D3": -1.81, "HSE06-D3": -2.42, "ωB97M-V": -2.32}}, "log10_of_the_desorption_rate_per_s": {"about": "Only an estimate, which takes the binding energy for the barrier. Its prefactor of 1e15 per second is assumed, and could be off by two or three powers of ten. Each 0.1 eV of error in the energy is about another, and r²SCAN+rVV10 mostly binds too strongly, so the true rate is probably higher, and may lie outside the range. A reaction may come first.", "150 °C": {"r²SCAN+rVV10": 9, "range_over_the_functionals": [7, 10]}, "300 °C": {"r²SCAN+rVV10": 10, "range_over_the_functionals": [9, 11]}}, "in_r²SCAN+rVV10": {"geometry": {"about": "A bond here is a distance within 0.4 Å of the sum of two covalent radii, or 0.3 Å with H.", "binding": "Its I is bonded to 1 Zr of the surface.", "bonds_to_the_surface": {"adsorbate I to surface Zr (which had bonds to 6 O)": {"ang": [3.37], "bond_index_ICOBI": [null]}}, "height_of_its_lowest_I_over_the_outermost_O_ang": 1.94, "its_most_changed_bonds_free_and_adsorbed_ang": {"I–H": [[1.612, 1.624]]}, "largest_move_in_the_slab_but_for_H_ang": {"O": 0.18}, "shortest_distance_to_its_periodic_images_ang": 11.25}, "parts_of_the_energy_eV": {"straining_the_slab": 0.06, "straining_the_adsorbate": 0.0, "joining_the_two_in_those_shapes": -0.59}, "rVV10's_term_within_the_whole_eV": -0.21, "bader_charges_e": {"net_on_the_adsorbate's_atoms": 0.04, "at_its_closest_bonds_before_and_after": {"adsorbate I": [0.06, 0.11], "surface Zr (which had bonds to 6 O)": [2.65, 2.64]}}, "dipole_of_the_free_adsorbate_debye": 0.48, "shift_of_the_vacuum_level_on_adsorption_eV": -0.22, "vibrations": {"about": "Harmonic and unscaled. The slab is fixed but for atoms bonded to the adsorbate (unless 6.5 or more times as heavy as their partner), so some modes are partly the slab's. The zero-point change is with all of it fixed. The adsorbed list has only modes with over 12% of their kinetic energy on the adsorbate, so it may lack the I–Zr stretching against the surface, in which mostly the slab's lighter atom moves. Modes against the surface are rough, and those under 100 cm⁻¹ aren't listed.", "free_per_cm": [2319], "adsorbed_per_cm": [2260, 349, 262, 256], "change_of_zero_point_energy_on_adsorption_eV": 0.04}, "other_relaxed_structures": [{"binding": "Its I is bonded to 1 Zr of the surface.", "closest_bonds": ["adsorbate I to surface Zr (which had bonds to 6 O), 3.52 Å"], "energy_from_the_same_zero_eV": -0.49}], "structure": {"about": "In Å, from the slab's nearest atom, with z along the outward normal.", "cell_ang": [[11.97, 0.0, 0.0], [-4.981, 11.115, 0.0], [0.0, 0.0, 26.0]], "adsorbate": ["I -0.89 -2.33 1.94", "H -1.31 -3.62 2.83"], "nearest_atoms_of_the_slab": ["O 0.00 0.00 0.00", "O -0.09 -2.42 -1.31", "Zr -2.11 -3.00 -1.13", "O -2.72 -0.90 -0.56", "O -0.85 -4.76 -0.92", "O -3.31 -4.56 -0.44", "Zr 1.14 -0.76 -1.46", "Zr 1.06 -4.23 -1.45", "Zr -1.49 0.96 -0.92", "O -0.63 -7.34 0.00"]}}, "orbital_levels_from_the_vacuum_eV": {"about": "A thin slab's edges differ from a thick crystal's, and may be those of either face. An empty level within 1.2 eV of the vacuum is left out.", "r²SCAN+rVV10": {"clean_slab_over_the_whole_zone": {"highest_filled": -6.85, "lowest_empty": -2.74}, "free_adsorbate": {"highest_filled": -7.08, "lowest_empty": -1.46}, "with_the_adsorbate_on_the_mesh": {"highest_filled": -6.66, "lowest_empty": -2.5, "shares_of_those_on_the_adsorbate": [0.0, 0.0]}}, "HSE06": {"clean_slab_over_the_whole_zone": {"highest_filled": -7.54, "lowest_empty": -2.34}, "free_adsorbate": {"highest_filled": -7.58, "lowest_empty": -1.39}, "with_the_adsorbate_on_the_mesh": {"highest_filled": -7.35, "lowest_empty": -2.1, "shares_of_those_on_the_adsorbate": [0.0, 0.0]}}}, "runs_below": "They are those on the slab with its adsorbate, and any that ran out of memory. The references' had like inputs, and are left out with their warnings. The first steps were stopped after six on purpose, which the DFT code can call a failure.", "run_times": ["search for poses with the learned potential PET-MAD-S 1.6.0 and D3 (110 atoms): 840 s on 16 vCPUs (AMD EPYC).", "r²SCAN+rVV10 first steps from several poses in the DFT code, 4 runs (110 atoms): 140 to 267 s each on 8 vCPUs (AMD EPYC, Intel Xeon).", "r²SCAN+rVV10 relaxation, 5 runs (110 atoms): 91 to 333 s each on 8 vCPUs (AMD EPYC, Intel Xeon).", "relaxations with a learned potential, and not DFT (110 atoms): 25 s on one shared H100.", "r²SCAN+rVV10 forces at displaced structures, for vibrations, in the DFT code (110 atoms): 453 s on 8 vCPUs (AMD EPYC).", "r²SCAN+rVV10 single point, 3 runs (110 atoms): 175 to 661 s each on 8 vCPUs (AMD EPYC, Intel Xeon).", "rev-vdW-DF2 and RPBE single points, 2 runs (110 atoms): 51 to 74 s each on 8 vCPUs (AMD EPYC, Intel Xeon).", "HSE06 single point, 2 runs (110 atoms): 552 to 901 s each on 8 vCPUs (Intel Xeon).", "run in the DFT code that needed more memory: 1,066 s on 8 vCPUs (Intel Xeon).", "ωB97M-V single point (110 atoms): 1,776 s on 16 vCPUs (Intel Xeon).", "ωB97M-V single point (110 atoms): 1,558 s on 8 vCPUs (AMD EPYC)."]}